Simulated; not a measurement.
{"formula": "C8H16B2CaN4", "space_group": "Ccce", "property": "phonon spectrum", "method": {"name": "harmonic phonons by finite displacements in r²SCAN+rVV10", "program": "Our DFT code for the forces and phonopy 4.13 for the interpolation, with our own scripts for the force constants and sums", "known_error": "In our tests of r²SCAN, 11 of 136 crystals with a measured structure had an imaginary mode, and in 7 crystals whose lowest mode was at 20i to 73i cm⁻¹, VASP's lay within 9 cm⁻¹ of it."}, "notes": ["The force constants are from frozen waves at 6 distinct wavevectors, on a superlattice that is at least 15 Å across.", "The LO–TO splitting is from Born charges and ε∞ found by perturbation theory in our DFT code with r²SCAN.", "The zone's boundary is listed only where a wave doubles the cell.", "The dispersion's lines are in the reciprocal axes of the conventional cell, and run from Γ up to the wave that doubles the primitive cell. A point with * is interpolated, which is least sure for the lowest branches, and can make a real mode imaginary. At ζ = 0 the longitudinal modes have their shift for that direction. Only the lowest and the highest modes are listed, and … stands for the rest.", "A negative frequency is an imaginary one.", "Wavevectors q are in the reciprocal axes of the conventional cell.", "The remaining notes are on the crystal's structure and ground state.", "The gap in r²SCAN+rVV10 is typically 20 to 30% too narrow, by our tests."], "caution": "Some of these results are doubtful; see the notes after them.", "structure": {"origin_choice": 2, "cell": {"a": 10.288, "b": 10.919, "c": 11.073}, "sites": [["Ca", "4a", 0, 0.25, 0.25], ["B", "8e", 0.2699, 0.25, 0.25], ["C", "16i", 0.0783, 0.0973, 0.5085], ["C", "16i", 0.0673, 0.0135, 0.6021], ["N", "16i", 0.0108, 0.0839, 0.4063], ["H", "16i", 0.1222, 0.0261, 0.6847], ["H", "16i", 0.1417, 0.1761, 0.5169], ["H", "16i", 0.1641, 0.1807, 0.8107], ["H", "16i", 0.2012, 0.1896, 0.1812]], "relaxed_in": "r²SCAN+rVV10", "starting_structure": "a measured one from the Crystallography Open Database"}, "values": {"has_imaginary_modes": true, "most_imaginary_frequency_cm-1": -123, "most_imaginary_at": "q = (1, 0, 0)", "highest_frequency_cm-1": 3191, "optical_frequencies_at_gamma_cm-1": [-122, -119, -115, -111, 49, 56, 61, 62, 63, 63, 66, 85, 86, 87, 93, 96, 99, 102, 103, 111, 112, 117, 123, 123, 137, 143, 150, 158, 165, 167, 175, 207, 220, 223, 225, 226, 235, 240, 246, 247, 247, 247, 252, 299, 299, 327, 328, 345, 351, 354, 365, 446, 446, 448, 452, 570, 570, 570, 570, 648, 650, 650, 652, 713, 714, 716, 716, 775, 777, 778, 779, 815, 817, 822, 825, 934, 935, 941, 942, 998, 998, 1002, 1004, 1007, 1007, 1010, 1013, 1044, 1045, 1046, 1047, 1049, 1049, 1050, 1050, 1064, 1064, 1065, 1066, 1092, 1093, 1094, 1095, 1106, 1107, 1109, 1109, 1143, 1146, 1147, 1149, 1168, 1168, 1169, 1172, 1205, 1206, 1206, 1206, 1244, 1246, 1247, 1248, 1250, 1251, 1256, 1257, 1307, 1307, 1311, 1312, 1365, 1365, 1366, 1366, 1436, 1436, 1441, 1441, 1516, 1516, 1518, 1520, 1560, 1560, 1560, 1560, 1634, 1634, 1634, 1635, 2333, 2333, 2336, 2337, 2356, 2356, 2357, 2363, 2397, 2398, 2400, 2401, 2423, 2424, 2425, 2430, 3175, 3176, 3176, 3176, 3177, 3177, 3177, 3178, 3185, 3186, 3187, 3187, 3189, 3189, 3191, 3191], "frequencies_at_zone_boundary_cm-1": {"q = (1, 0, 0)": [-123, -119, -111, -109, 34, 43, 47, 50, 52, 65, 66, 73, 76, 78, 80, 83, 86, 90, 93, 95, 96, 102, 107, 115, 117, 118, 118, 122, 149, 153, 154, 158, 167, 180, 205, 210, 223, 226, 228, 240, 242, 247, 247, 248, 252, 253, 300, 307, 328, 329, 348, 355, 356, 356, 445, 449, 450, 450, 569, 569, 570, 570, 648, 650, 650, 651, 711, 712, 712, 714, 776, 777, 778, 778, 813, 815, 823, 824, 934, 942, 942, 943, 997, 998, 1003, 1004, 1006, 1008, 1010, 1011, 1043, 1044, 1046, 1046, 1049, 1050, 1050, 1050, 1065, 1065, 1065, 1066, 1093, 1094, 1094, 1097, 1106, 1106, 1107, 1108, 1146, 1146, 1148, 1148, 1167, 1168, 1169, 1170, 1205, 1205, 1207, 1207, 1247, 1247, 1250, 1251, 1252, 1256, 1256, 1262, 1307, 1307, 1311, 1315, 1367, 1367, 1367, 1367, 1435, 1435, 1438, 1440, 1515, 1516, 1518, 1519, 1559, 1559, 1559, 1560, 1634, 1634, 1635, 1635, 2333, 2333, 2336, 2341, 2356, 2356, 2358, 2361, 2397, 2398, 2401, 2409, 2423, 2424, 2426, 2430, 3176, 3176, 3176, 3176, 3177, 3177, 3177, 3177, 3186, 3186, 3186, 3187, 3189, 3190, 3190, 3190], "q = (0, 0, 1/2)": [-121, -121, -112, -112, 30, 30, 53, 53, 56, 56, 60, 60, 76, 76, 81, 81, 88, 88, 100, 100, 107, 107, 117, 117, 119, 119, 124, 124, 135, 135, 154, 154, 172, 172, 223, 223, 227, 227, 237, 237, 242, 242, 250, 250, 251, 251, 299, 299, 328, 328, 348, 348, 360, 360, 446, 446, 451, 451, 570, 570, 570, 570, 650, 650, 650, 650, 713, 713, 716, 716, 776, 776, 778, 778, 816, 816, 824, 824, 934, 934, 942, 942, 998, 998, 1003, 1003, 1007, 1007, 1012, 1012, 1044, 1044, 1047, 1047, 1050, 1050, 1050, 1050, 1064, 1064, 1067, 1067, 1092, 1092, 1094, 1094, 1108, 1108, 1109, 1109, 1145, 1145, 1149, 1149, 1168, 1168, 1172, 1172, 1206, 1206, 1206, 1206, 1246, 1246, 1246, 1246, 1250, 1250, 1257, 1257, 1307, 1307, 1311, 1311, 1365, 1365, 1366, 1366, 1439, 1439, 1440, 1440, 1517, 1517, 1518, 1518, 1560, 1560, 1560, 1560, 1634, 1634, 1634, 1634, 2333, 2333, 2336, 2336, 2356, 2356, 2364, 2364, 2397, 2397, 2401, 2401, 2424, 2424, 2430, 2430, 3175, 3175, 3176, 3176, 3176, 3176, 3177, 3177, 3185, 3185, 3187, 3187, 3189, 3189, 3191, 3191], "q = (1, 0, 1/2)": [-120, -120, -111, -111, 44, 44, 53, 53, 60, 60, 73, 73, 85, 85, 86, 86, 88, 88, 97, 97, 103, 103, 110, 110, 112, 112, 122, 122, 128, 128, 154, 154, 171, 171, 224, 224, 224, 224, 233, 233, 244, 244, 246, 246, 248, 248, 304, 304, 328, 328, 352, 352, 356, 356, 447, 447, 450, 450, 569, 569, 570, 570, 650, 650, 650, 650, 712, 712, 713, 713, 777, 777, 778, 778, 814, 814, 823, 823, 938, 938, 942, 942, 997, 997, 1003, 1003, 1007, 1007, 1011, 1011, 1043, 1043, 1046, 1046, 1049, 1049, 1050, 1050, 1065, 1065, 1066, 1066, 1093, 1093, 1096, 1096, 1106, 1106, 1107, 1107, 1147, 1147, 1147, 1147, 1168, 1168, 1169, 1169, 1206, 1206, 1206, 1206, 1249, 1249, 1251, 1251, 1256, 1256, 1256, 1256, 1307, 1307, 1313, 1313, 1367, 1367, 1367, 1367, 1437, 1437, 1437, 1437, 1517, 1517, 1517, 1517, 1559, 1559, 1559, 1559, 1635, 1635, 1635, 1635, 2333, 2333, 2338, 2338, 2356, 2356, 2359, 2359, 2398, 2398, 2404, 2404, 2424, 2424, 2427, 2427, 3176, 3176, 3176, 3176, 3177, 3177, 3177, 3177, 3186, 3186, 3187, 3187, 3189, 3189, 3190, 3190], "q = (1/2, 1/2, 1/2)": [-117, -117, -114, -114, 32, 32, 46, 46, 53, 53, 59, 59, 76, 76, 80, 80, 87, 87, 97, 97, 108, 108, 110, 110, 116, 116, 128, 128, 150, 150, 161, 161, 170, 170, 211, 211, 226, 226, 230, 230, 240, 240, 247, 247, 254, 254, 298, 298, 335, 335, 354, 354, 355, 355, 448, 448, 450, 450, 569, 569, 570, 570, 649, 649, 651, 651, 712, 712, 714, 714, 777, 777, 777, 777, 818, 818, 821, 821, 938, 938, 940, 940, 1000, 1000, 1000, 1000, 1010, 1010, 1010, 1010, 1045, 1045, 1045, 1045, 1049, 1049, 1050, 1050, 1065, 1065, 1066, 1066, 1093, 1093, 1095, 1095, 1107, 1107, 1109, 1109, 1145, 1145, 1148, 1148, 1168, 1168, 1169, 1169, 1205, 1205, 1207, 1207, 1246, 1246, 1252, 1252, 1254, 1254, 1254, 1254, 1310, 1310, 1311, 1311, 1366, 1366, 1367, 1367, 1435, 1435, 1441, 1441, 1517, 1517, 1518, 1518, 1559, 1559, 1560, 1560, 1634, 1634, 1635, 1635, 2335, 2335, 2336, 2336, 2357, 2357, 2359, 2359, 2400, 2400, 2401, 2401, 2425, 2425, 2426, 2426, 3176, 3176, 3176, 3176, 3177, 3177, 3177, 3177, 3186, 3186, 3186, 3186, 3190, 3190, 3190, 3190], "q = (1/2, 1/2, 0)": [-116, -116, -116, -116, 39, 39, 43, 43, 62, 62, 72, 72, 83, 83, 85, 85, 87, 87, 97, 97, 104, 104, 108, 108, 115, 115, 119, 119, 138, 138, 155, 155, 169, 169, 224, 224, 226, 226, 234, 234, 240, 240, 243, 243, 250, 250, 299, 299, 336, 336, 351, 351, 357, 357, 447, 447, 451, 451, 569, 569, 570, 570, 649, 649, 651, 651, 712, 712, 714, 714, 777, 777, 778, 778, 819, 819, 821, 821, 938, 938, 940, 940, 1000, 1000, 1000, 1000, 1009, 1009, 1010, 1010, 1045, 1045, 1046, 1046, 1049, 1049, 1050, 1050, 1065, 1065, 1066, 1066, 1093, 1093, 1095, 1095, 1106, 1106, 1108, 1108, 1146, 1146, 1148, 1148, 1169, 1169, 1169, 1169, 1206, 1206, 1206, 1206, 1246, 1246, 1252, 1252, 1254, 1254, 1255, 1255, 1310, 1310, 1311, 1311, 1366, 1366, 1367, 1367, 1438, 1438, 1439, 1439, 1516, 1516, 1519, 1519, 1559, 1559, 1560, 1560, 1634, 1634, 1635, 1635, 2335, 2335, 2337, 2337, 2358, 2358, 2358, 2358, 2399, 2399, 2402, 2402, 2425, 2425, 2426, 2426, 3176, 3176, 3176, 3176, 3177, 3177, 3177, 3177, 3186, 3186, 3186, 3186, 3190, 3190, 3190, 3190]}, "dispersion_cm-1": {"(ζ, 0, 0)": {"ζ = 0": [-122, -119, -115, -111, 0, 0, 0, 49, 56, 61, 62, 63, 63, 66, 85, 86, 87, "…", 3187, 3189, 3189, 3191, 3191], "ζ = 1/2*": [-121, -121, -112, -111, 27, 33, 43, 45, 58, 59, 63, 65, 70, 75, 83, "…", 3186, 3187, 3190, 3190, 3190, 3190], "ζ = 1": [-123, -119, -111, -109, 34, 43, 47, 50, 52, 65, 66, 73, 76, 78, 80, "…", 3186, 3187, 3189, 3190, 3190, 3190]}, "(0, ζ, 0)": {"ζ = 0": [-122, -115, -114, -111, 0, 0, 0, 49, 56, 61, 62, 63, 63, 66, 85, 86, 87, "…", 3187, 3189, 3189, 3191, 3191], "ζ = 1/2*": [-118, -117, -115, -112, 35, 38, 50, 51, 57, 67, 67, 72, 78, 78, 81, "…", 3187, 3189, 3189, 3191, 3191], "ζ = 1": [-123, -119, -111, -109, 34, 43, 47, 50, 52, 65, 66, 73, 76, 78, 80, "…", 3186, 3187, 3189, 3190, 3190, 3190]}, "(0, 0, ζ)": {"ζ = 0": [-122, -119, -115, -110, 0, 0, 0, 49, 56, 61, 62, 63, 63, 66, 85, 86, 87, "…", 3187, 3189, 3189, 3191, 3191], "ζ = 1/4*": [-122, -119, -114, -111, 16, 27, 39, 47, 56, 58, 62, 63, 63, 66, 85, "…", 3187, 3189, 3189, 3191, 3191], "ζ = 1/2": [-121, -121, -112, -112, 30, 30, 53, 53, 56, 56, 60, 60, 76, 76, 81, 81, 88, 88, 100, 100, 107, 107, 117, 117, 119, 119, 124, 124, 135, 135, "…", 3177, 3177, 3185, 3185, 3187, 3187, 3189, 3189, 3191, 3191]}}, "density_of_states": {"bin_width_cm-1": 200, "percent_of_modes": [16, 11, 4, 6, 5, 18, 11, 6, 2, 0, 0, 5, 3, 0, 0, 9], "percent_imaginary": 2.2}, "mean_frequency_cm-1": null, "zero_point_energy_meV_per_atom": null, "vibrational_entropy_J_per_K_mol_atoms": null, "isochoric_heat_capacity_J_per_K_mol_atoms": null}, "ground_state": {"method": "r²SCAN+rVV10", "program": "our DFT code", "energy_above_hull_meV_per_atom": 366, "magnetic_order": "none"}, "notes_on_the_results": {"notes": ["There are imaginary modes at 6 of the 6 wavevectors that were calculated. The lowest calculated mode is 123i cm⁻¹ at the zone-boundary point q = (1, 0, 0). It has 86% of its kinetic energy on H. H moves furthest. So the crystal would distort at 0 K, unless zero-point motion prevents it. Heat can make such a structure stable, which harmonic phonons can't show.", "The optical frequencies at Γ are without the shift of the longitudinal modes, which takes none above the highest.", "The sums over the modes don't count as values, since they need every mode to be real. With every imaginary mode, which is 2.2% of all, taken as a real one of the same size, the sums over the zone give a mean frequency of 1110 cm⁻¹, a zero-point energy of 206.5 meV per atom, and at 298 K an entropy of 11.3 and a heat capacity of 9.4 J/(K·mol of atoms). The lowest gap in the spectrum runs from 180 to 205 cm⁻¹.", "The remaining notes are on the crystal's structure and ground state.", "Its volume ends 6% smaller than in the measured structure from which it began. The calculation leaves out thermal and zero-point expansion."]}, "run_times": {"this_property": ["Our DFT code, r²SCAN+rVV10 single point, 215 runs: from 13 s (62 atoms, 32 k-points) to 32 s (124 atoms, 16 k-points) on 16 vCPUs (AMD EPYC), summing to 78 min.", "Our DFT code, r²SCAN DFPT permittivity and Born charges with their ground state (62 atoms, 16 k-points, further k-points of its own for the field's response): 22 s on 16 vCPUs (AMD EPYC).", "phonopy, phonon spectrum and thermal properties from given force constants (62 atoms): 25 s on 4 vCPUs (AMD EPYC).", "phonopy, phonon density of states from given force constants (62 atoms): 6 s on 4 vCPUs (AMD EPYC).", "phonopy, phonon dispersion from given force constants (62 atoms): 4 s on 4 vCPUs (AMD EPYC).", "Together these used 21 vCPU-hours."]}}